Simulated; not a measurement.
{"title": "On HfF₄(100), CCl₄ hands one Cl to one Hf atom, and leaves with one of the surface's halogen atoms", "sort": "barrier of a ligand exchange", "process": "A model of a step in thermal atomic layer etching. Materials and reagents are varied systematically, so this pair needn't be a known or workable etch.", "equation": "F* + CCl₄ → Cl* + CFCl₃", "notation": "A star marks what is bound to the surface. Each gas is the one written molecule, though some would condense or form dimers, as those of Al and Ga do strongly.", "surface": "HfF₄(100). The reacting atom is one of the top Hf atoms, chosen for its low coordination. It starts with 6 F as neighbours, of which 1 F is terminal. Only paths that hand the ligand to that atom were searched.", "series": [{"series": "On fluorides and fluorinated surfaces, CCl₄ hands one Cl to a metal atom, and leaves with one of the surface's halogen atoms", "what_changes": "the surface", "here": "HfF₄(100)"}, {"series": "On surfaces of HfF₄, CCl₄ hands one Cl to a metal atom, and leaves with one of the surface's halogen atoms", "what_changes": "the face or the site", "here": "HfF₄(100)"}, {"series": "On HfF₄(100), a reagent hands one Cl to one Hf atom, and leaves with one of the surface's halogen atoms", "what_changes": "the reagent", "here": "CCl₄"}, {"series": "On HfF₄(100), MCl₄ hands one Cl to one Hf atom, and leaves with one of the surface's halogen atoms", "what_changes": "the central atom M", "here": "C"}], "method": {"slab": "The slab was cut from the crystal, at r²SCAN+rVV10's lattice, as a stoichiometric and nonpolar one whose ending the learned potential PET-MAD chose. Both its sides were relaxed in r²SCAN+rVV10 before its lowest atoms were held. For this record DFT relaxed all but the 54 held atoms of the slab's 160 (Hf₃₂F₁₂₈), in a periodic cell of 12.51 by 12.51 Å at 104° (1.52 nm²) that is 30 Å high.", "dft": "Plane-wave PAW DFT in our DFT code, with a cutoff of 570 eV (around which the plane waves fade out), the Γ point alone, Gaussian smearing of 0.02 eV and a dipole correction. Each gas is one molecule in a box, at the same cutoff. Structures were converged on r²SCAN+rVV10's own forces, to 0.03 eV/Å unless a doubt says otherwise, by our optimiser, in which a learned potential only chooses the next point. Each energy is then a single point with a search for lower electronic states, magnetic ones included. The values in HSE06-D3(BJ), rev-vdW-DF2, RPBE and ωB97M-V are such single points on r²SCAN+rVV10's structures, and not those methods' own minima or saddles. RPBE has no dispersion term, so can put a state that dispersion binds, as it does a large adsorbed molecule, far too high. VASP 6.6.1 repeated r²SCAN+rVV10's single points, with its own PAW datasets and a cutoff of 600 eV.", "search": "Paths were searched with the potential PET-MAD (PET-MAD-S 1.6, learned from r²SCAN without spin), with D3(BJ) added. From 60 choices of reacting atoms it relaxed 216 poses with the bonds half made, tried to climb from 32 of them to saddles, and drove the bonds from 20 other starts, and found 35 paths, repeats included. The choices were of these sorts: C goes to a terminal F of the same Hf atom; C goes to a terminal F that isn't bonded to that Hf atom; C goes to a bridging F of the same Hf atom; C goes to a bridging F that isn't bonded to that Hf atom. 3 of the lowest paths were then tried in DFT. The record gives one that runs downhill from the gas if there is one, and otherwise the lowest, preferring those without side reactions. Each saddle has a negative curvature in DFT, and was followed down on both sides. A lower path, or another reaction altogether, may exist. Any barrier between the gas and the path's start wasn't searched for in DFT. Where a path's products lie above its saddle, it was ranked mostly by their energy in the potential. The potential also searched for deeper bound states, from about 30 starts in which the ligand had already passed. In r²SCAN+rVV10, none had a rise to the products over 0.1 eV above the path's largest. DFT relaxed the adsorbed complex from a given start, which one of this case's own DFT runs had met and passed over.", "zero_point_terms": "They are harmonic, from the vibrations of 12 atoms at and around the reacting bonds, with all the others held.", "warnings": "The optimiser's points go through the program's interface for dynamics, which can warn of a trajectory's energy whenever the search jumps to an unrelated structure. A real change of electronic state at a given structure shows against its single point, and is then listed as a doubt."}, "known_errors": ["This sort missed our check against the temperatures at which chlorosilanes begin to exchange Cl for F on fluoride powders, which tests only an order. Over 14 cases, the path's highest point over the free reagent in r²SCAN+rVV10 put 16 of 22 like pairs (73%) in the measured order, where the mark was 75% and chance gives 50%. No other reagent or sort of surface was tested. Si(CH₃)₄, which doesn't react, lay above SiCl₄ on 5 of the 5 fluorides that have both values, where the mark was 5 of 6. No single step's measured barrier was found.", "A search with twice the effort and another seed led DFT to a highest saddle or a product over 0.1 eV lower in 8 of 28 repeated cases (by up to 1.19 eV), and to another sort of outcome in 3. On bare oxides alone, it found a lower one in 4 of 7. A finer k-mesh changed 14 cases' energies by 0.003 eV on average (0.4% of their mean size), and by at most 0.01.", "Molecules and crystals passed our check of the changes between like cases, against measured or tabulated enthalpies, which include the vibrations that these energies lack. r²SCAN+rVV10's mean errors, with their shares of the enthalpies' mean size, were 0.17 eV (5%) for 19 sublimations of halides, 0.10 eV (9%) for 13 gaseous dimers and adducts, 0.31 eV (33%) for 9 gas reactions that each exchange two to four F for Cl (half of it from InF₃ alone) and 0.33 eV (35%) for 4 reactions that form gaseous acetylacetonates. In the first two groups its values mostly lie above the enthalpies. On r²SCAN+rVV10's structures the four shares were 4, 8, 50 and 52% in HSE06-D3(BJ); 11, 10, 39 and 46% in rev-vdW-DF2; 43, 42, 41 and 53% in RPBE; 4, 5, 35 and 24% in ωB97M-V.", "Energies are electronic ones, extrapolated to no smearing, with no zero-point, thermal or entropy terms and no spin–orbit coupling. They hold for this slab and coverage, and the slab's size wasn't varied for this case."], "reacting_bonds": {"site_and_mechanism": "C goes to a terminal F of the same Hf atom", "bonds_to_form": ["Cl162–Hf30", "C161–F148"], "bonds_to_break": ["C161–Cl162"], "bonds_free_to_break_or_stay": ["F148–Hf30"]}, "outcome": "Two saddles were found on the path. The step's largest rise is from the adsorbed complex to the products apart. The path goes by way of an ion pair: in intermediate 1, CCl₃ is held as a cation, with a Bader charge of +0.9.", "values": [{"quantity": "barrier", "definition": "The energy of saddle 2 less that of the adsorbed complex. It's the path's largest rise from a minimum to a later saddle. The path itself starts 0.19 eV above the latter, and no barrier between those two was calculated. Each method takes its own largest such value, among the sound states that it calculated, so in ωB97M-V it's from the adsorbed complex to saddle 1.", "eV": {"r²SCAN+rVV10": 0.45, "HSE06-D3(BJ)": 0.55, "rev-vdW-DF2": 0.52, "RPBE": 0.6, "ωB97M-V": 0.64, "r²SCAN+rVV10 in VASP": 0.44}, "agreement": "The slab's 4 methods with dispersion span 0.19 eV, or 42% of r²SCAN+rVV10's value.", "zero_point_term_to_add_eV": {"r²SCAN+rVV10": -0.01}}, {"quantity": "saddle's energy from the gas", "definition": "The energy of saddle 2 less that of the reactants apart. It's negative where the saddle lies below the gas's level. Each method takes its own largest such value, among the sound states that it calculated, so in ωB97M-V it's from the reactants apart to saddle 1.", "eV": {"r²SCAN+rVV10": -0.18, "HSE06-D3(BJ)": 0.07, "rev-vdW-DF2": 0.14, "RPBE": 1.28, "ωB97M-V": 0.06, "r²SCAN+rVV10 in VASP": -0.21}, "agreement": "The slab's 4 methods with dispersion disagree on the sign, and span 0.32 eV, or 178% of r²SCAN+rVV10's value. RPBE, without dispersion, has the opposite sign to r²SCAN+rVV10.", "zero_point_term_to_add_eV": {"r²SCAN+rVV10": 0.02}}, {"quantity": "reverse barrier", "definition": "The energy of saddle 1 less that of intermediate 1. It's the largest such rise on the way back from the path's end.", "eV": {"r²SCAN+rVV10": 0.29, "HSE06-D3(BJ)": 0.3, "rev-vdW-DF2": 0.21, "RPBE": 0.07, "ωB97M-V": 0.36, "r²SCAN+rVV10 in VASP": 0.3}, "agreement": "The slab's 4 methods with dispersion span 0.15 eV, or 52% of r²SCAN+rVV10's value.", "zero_point_term_to_add_eV": {"r²SCAN+rVV10": -0.02}}, {"quantity": "largest rise", "definition": "Each method's own largest rise from one state to a later one, between the reactants and the products, among the states that it calculated. In r²SCAN+rVV10 it's from the adsorbed complex to the products apart.", "eV": {"r²SCAN+rVV10": 0.6, "HSE06-D3(BJ)": 0.55, "rev-vdW-DF2": 0.52, "RPBE": 1.28, "ωB97M-V": 0.64, "r²SCAN+rVV10 in VASP": 0.65}, "agreement": "The slab's 4 methods with dispersion span 0.12 eV, or 20% of r²SCAN+rVV10's value.", "zero_point_term_to_add_eV": {"r²SCAN+rVV10": 0.0}}, {"quantity": "adsorption energy", "definition": "The energy of the adsorbed complex less that of the reactants apart. It's negative where the gas binds, before it reacts. Only places near the reacting sites were searched.", "eV": {"r²SCAN+rVV10": -0.63, "HSE06-D3(BJ)": -0.48, "rev-vdW-DF2": -0.38, "RPBE": 0.68, "ωB97M-V": -0.58, "r²SCAN+rVV10 in VASP": -0.65}, "agreement": "The slab's 4 methods with dispersion agree on the sign, and span 0.25 eV, or 40% of r²SCAN+rVV10's value. RPBE, without dispersion, has the opposite sign to r²SCAN+rVV10.", "zero_point_term_to_add_eV": {"r²SCAN+rVV10": 0.03}}, {"quantity": "reaction energy", "definition": "The energy of the products apart less that of the reactants apart. It's negative where the step releases energy. The surface after was relaxed from this path's end, and may not be in its lowest form.", "eV": {"r²SCAN+rVV10": -0.02, "HSE06-D3(BJ)": -0.03, "rev-vdW-DF2": 0.08, "RPBE": 0.14, "ωB97M-V": 0.01, "r²SCAN+rVV10 in VASP": 0.0}, "agreement": "The slab's 4 methods with dispersion lie on both sides of zero, and span 0.11 eV.", "zero_point_term_to_add_eV": {"r²SCAN+rVV10": 0.02}}, {"quantity": "reaction energy before anything leaves", "definition": "The energy of the path's end less that of the reactants apart.", "eV": {"r²SCAN+rVV10": -0.22, "HSE06-D3(BJ)": -0.05, "rev-vdW-DF2": 0.14, "RPBE": 1.28, "ωB97M-V": -0.2, "r²SCAN+rVV10 in VASP": -0.24}, "agreement": "The slab's 4 methods with dispersion disagree on the sign, and span 0.36 eV, or 164% of r²SCAN+rVV10's value. RPBE, without dispersion, has the opposite sign to r²SCAN+rVV10.", "zero_point_term_to_add_eV": {"r²SCAN+rVV10": 0.04}}, {"quantity": "desorption energy of what leaves", "definition": "The energy of the products apart less that of the path's end. It includes the surface's relaxation afterwards, and no barrier to it was searched for.", "eV": {"r²SCAN+rVV10": 0.2, "HSE06-D3(BJ)": 0.02, "rev-vdW-DF2": -0.05, "RPBE": -1.14, "ωB97M-V": 0.21, "r²SCAN+rVV10 in VASP": 0.23}, "agreement": "The slab's 4 methods with dispersion disagree on the sign, and span 0.26 eV, or 130% of r²SCAN+rVV10's value. RPBE, without dispersion, has the opposite sign to r²SCAN+rVV10.", "zero_point_term_to_add_eV": {"r²SCAN+rVV10": -0.02}}], "rate_constants": {"about": "log₁₀ of rates in s⁻¹ over one saddle at one site, by harmonic transition-state theory. Each takes its method's energies, and r²SCAN+rVV10's quantum vibrations of the atoms that the zero-point terms cover, with those under 50 cm⁻¹ raised to that. The spread is that of the methods with dispersion. It isn't the whole error, since tunnelling, other paths, anharmonic motion and the other atoms' entropy are left out. None is given where a barrier is too low for the theory, or from a molecule that the method binds by under 3kT. They haven't been checked against measurements, and aren't rates of growth or etching.", "tables": [{"of": "From the gas over saddle 2. It's for a free site and an ideal gas at 1 Torr, and holds while adsorbed molecules mostly desorb again. None is given where they would mostly fill the site. The products lie above this saddle, so the whole step can be far slower. In ωB97M-V another of the path's rises is larger, so there the step can be slower than this.", "rates": [{"celsius": 150, "log10_per_second": {"r²SCAN+rVV10": 2.5, "HSE06-D3(BJ)": -0.5, "rev-vdW-DF2": -1.2, "RPBE": -14.8, "ωB97M-V": 1.2}, "spread_in_decades": 3.7}, {"celsius": 250, "log10_per_second": {"r²SCAN+rVV10": 2.3, "HSE06-D3(BJ)": -0.1, "rev-vdW-DF2": -0.7, "RPBE": -11.7, "ωB97M-V": 1.2}, "spread_in_decades": 3.0}, {"celsius": 350, "log10_per_second": {"r²SCAN+rVV10": 2.2, "HSE06-D3(BJ)": 0.2, "rev-vdW-DF2": -0.3, "RPBE": -9.6, "ωB97M-V": 1.3}, "spread_in_decades": 2.5}]}, {"of": "From the adsorbed complex over saddle 2. The molecule can desorb instead, so this doesn't rank gases by how readily they react. The products lie above this saddle, so the whole step can be far slower. In ωB97M-V another of the path's rises is larger, so there the step can be slower than this.", "rates": [{"celsius": 150, "log10_per_second": {"r²SCAN+rVV10": 7.1, "HSE06-D3(BJ)": 5.9, "rev-vdW-DF2": 6.3, "RPBE": null, "ωB97M-V": 6.4}, "spread_in_decades": 1.2}, {"celsius": 250, "log10_per_second": {"r²SCAN+rVV10": 8.2, "HSE06-D3(BJ)": 7.2, "rev-vdW-DF2": 7.5, "RPBE": null, "ωB97M-V": 7.6}, "spread_in_decades": 1.0}, {"celsius": 350, "log10_per_second": {"r²SCAN+rVV10": 8.9, "HSE06-D3(BJ)": 8.0, "rev-vdW-DF2": 8.3, "RPBE": null, "ωB97M-V": 8.4}, "spread_in_decades": 0.9}]}, {"of": "Backwards from intermediate 1 over saddle 1. The molecule can desorb instead, so this doesn't rank gases by how readily they react.", "rates": [{"celsius": 150, "log10_per_second": {"r²SCAN+rVV10": 9.0, "HSE06-D3(BJ)": 8.8, "rev-vdW-DF2": 9.9, "RPBE": null, "ωB97M-V": 8.1}, "spread_in_decades": 1.8}, {"celsius": 250, "log10_per_second": {"r²SCAN+rVV10": 9.6, "HSE06-D3(BJ)": 9.4, "rev-vdW-DF2": 10.3, "RPBE": null, "ωB97M-V": 8.9}, "spread_in_decades": 1.4}, {"celsius": 350, "log10_per_second": {"r²SCAN+rVV10": 10.0, "HSE06-D3(BJ)": 9.9, "rev-vdW-DF2": 10.7, "RPBE": null, "ωB97M-V": 9.4}, "spread_in_decades": 1.3}]}]}, "states": {"about": "All of these are r²SCAN+rVV10's, unless a key names another method. An atom's number is its place in the cell, and a bonded neighbour is any atom within about 1.3 times the sum of the covalent radii, which at a saddle can be a mere contact. Energies count from the surface before the step, with any arriving gas far away. An imaginary wavenumber is from DFT's curvature along a direction that the optimiser's model gave, so its size is a lower limit. A slab's gap and edges are those of the whole thin slab at its k-points, surface states and underside included, so they aren't the material's own. Where a molecule has no bound empty level, its LUMO is a state of its box. The dipole is the whole cell's, and is positive where its positive end is on top.", "in_order": [{"state": "the surface before the step", "is": "a minimum", "lengths_Å": {"F148–Hf30": 1.87}, "bonded_neighbours_Å": {"Hf30": "F148 1.87, F128 2.01, F134 2.02, F117 2.02, F139 2.04, F109 2.11", "F148": "Hf30 1.87"}, "bader_charges_e": {"Hf30": 2.91, "F148": -0.66}, "gap_eV": {"r²SCAN+rVV10": 6.04, "HSE06-D3(BJ)": 7.61}, "band_edges_from_the_vacuum_eV": {"r²SCAN+rVV10": {"highest_filled": -10.82, "lowest_empty": -4.78}, "HSE06-D3(BJ)": {"highest_filled": -11.98, "lowest_empty": -4.38}}, "dipole_e_Å": 0.0}, {"state": "the arriving gas", "is": "a molecule of CCl₄", "lengths_Å": {"C161–Cl162": 1.77}, "bonded_neighbours_Å": {"C161": "Cl165 1.77, Cl164 1.77, Cl163 1.77, Cl162 1.77", "Cl162": "C161 1.77"}, "bader_charges_e": {"C161": 0.54, "Cl162": -0.13}, "homo_lumo_gap_eV": {"r²SCAN+rVV10": 5.31, "HSE06-D3(BJ)": 6.55}}, {"state": "the adsorbed complex", "is": "a minimum off the path, the lowest that was found with the gas whole, which may lie at another site", "energy_eV": -0.63, "lengths_Å": {"C161–Cl162": 1.9, "Cl162–Hf30": 2.87, "Cl162–F128": 2.87}, "bonded_neighbours_Å": {"Hf30": "F148 1.88, F134 2.03, F128 2.05, F117 2.06, F139 2.06, F109 2.08, Cl162 2.87", "F128": "Hf30 2.05, Hf21 2.12", "C161": "Cl165 1.74, Cl164 1.74, Cl163 1.74, Cl162 1.90", "Cl162": "C161 1.90, Hf30 2.87"}, "bader_charges_e": {"Hf30": 2.9, "F128": -0.75, "C161": 0.53, "Cl162": -0.26, "sum over the atoms from the gas": 0.1}, "gap_eV": {"r²SCAN+rVV10": 4.3, "HSE06-D3(BJ)": 5.4}, "dipole_e_Å": 0.49}, {"state": "the path's start", "is": "a minimum", "energy_eV": -0.43, "lengths_Å": {"Cl162–Hf30": 2.88, "C161–F148": 3.22, "C161–Cl162": 1.87, "F148–Hf30": 1.88}}, {"state": "saddle 1", "is": "a saddle", "energy_eV": -0.19, "lengths_Å": {"Cl162–Hf30": 2.52, "C161–F148": 3.04, "C161–Cl162": 2.56, "F148–Hf30": 1.91}, "angles_deg": {"C161–Cl162–Hf30": 108, "F148–Hf30–Cl162": 80, "Cl162–C161–F148": 62, "Hf30–F148–C161": 110}, "imaginary_wavenumber_per_cm": 81, "bonded_neighbours_Å": {"Hf30": "F148 1.91, F134 2.05, F117 2.05, F128 2.09, F139 2.10, F109 2.13, Cl162 2.52", "F148": "Hf30 1.91", "C161": "Cl165 1.66, Cl163 1.66, Cl164 1.69", "Cl162": "Hf30 2.52"}, "bader_charges_e": {"Hf30": 2.88, "F148": -0.71, "C161": 0.51, "Cl162": -0.53}, "gap_eV": {"r²SCAN+rVV10": 2.66, "HSE06-D3(BJ)": 3.58}, "dipole_e_Å": 1.32}, {"state": "intermediate 1", "is": "a minimum", "energy_eV": -0.48, "lengths_Å": {"Cl162–Hf30": 2.41, "C161–F148": 2.55, "C161–Cl162": 4.19, "F148–Hf30": 1.93}, "bonded_neighbours_Å": {"Hf30": "F148 1.93, F117 2.07, F134 2.08, F128 2.10, F109 2.11, F139 2.15, Cl162 2.41", "F148": "Hf30 1.93", "C161": "Cl165 1.64, Cl164 1.65, Cl163 1.65", "Cl162": "Hf30 2.41"}, "bader_charges_e": {"Hf30": 2.86, "F148": -0.72, "C161": 0.52, "Cl162": -0.63}, "gap_eV": {"r²SCAN+rVV10": 1.76, "HSE06-D3(BJ)": 2.64}, "dipole_e_Å": 1.3}, {"state": "saddle 2", "is": "a saddle", "energy_eV": -0.18, "lengths_Å": {"Cl162–Hf30": 2.36, "C161–F148": 1.73, "C161–Cl162": 3.71, "F148–Hf30": 2.13}, "angles_deg": {"C161–Cl162–Hf30": 71, "F148–Hf30–Cl162": 88, "Cl162–C161–F148": 56, "Hf30–F148–C161": 145}, "imaginary_wavenumber_per_cm": 212, "bonded_neighbours_Å": {"Hf30": "F109 2.03, F134 2.05, F117 2.06, F128 2.08, F148 2.13, F139 2.13, Cl162 2.36", "F148": "C161 1.73, Hf30 2.13", "C161": "Cl165 1.69, Cl164 1.69, Cl163 1.70, F148 1.73", "Cl162": "Hf30 2.36"}, "bader_charges_e": {"Hf30": 2.85, "F148": -0.63, "C161": 0.66, "Cl162": -0.61}, "gap_eV": {"r²SCAN+rVV10": 3.73, "HSE06-D3(BJ)": 4.81}, "dipole_e_Å": 0.8}, {"state": "the path's end", "is": "a minimum", "energy_eV": -0.22, "lengths_Å": {"Cl162–Hf30": 2.34, "C161–F148": 1.48, "C161–Cl162": 3.6, "F148–Hf30": 2.32}, "bonded_neighbours_Å": {"Hf30": "F109 2.01, F134 2.03, F128 2.06, F117 2.06, F139 2.11, F148 2.32, Cl162 2.34", "F148": "C161 1.48, Hf30 2.32", "C161": "F148 1.48, Cl165 1.73, Cl164 1.73, Cl163 1.74", "Cl162": "Hf30 2.34"}, "bader_charges_e": {"Hf30": 2.84, "F148": -0.63, "C161": 0.83, "Cl162": -0.59}, "gap_eV": {"r²SCAN+rVV10": 4.19, "HSE06-D3(BJ)": 5.3}, "dipole_e_Å": 0.5}, {"state": "the surface after the step", "is": "a minimum", "lengths_Å": {"Cl162–Hf30": 2.3}, "bonded_neighbours_Å": {"Hf30": "F128 2.00, F134 2.02, F117 2.02, F139 2.03, F109 2.10, Cl162 2.30", "Cl162": "Hf30 2.30"}, "bader_charges_e": {"Hf30": 2.82, "Cl162": -0.57}, "gap_eV": {"r²SCAN+rVV10": 4.67, "HSE06-D3(BJ)": 5.76}, "band_edges_from_the_vacuum_eV": {"r²SCAN+rVV10": {"highest_filled": -9.39, "lowest_empty": -4.72}, "HSE06-D3(BJ)": {"highest_filled": -10.08, "lowest_empty": -4.31}}, "dipole_e_Å": 0.05}, {"state": "the leaving gas", "is": "a molecule of CCl₃F", "lengths_Å": {"C161–F148": 1.34}, "bonded_neighbours_Å": {"F148": "C161 1.34", "C161": "F148 1.34, Cl165 1.77, Cl164 1.77, Cl163 1.77"}, "bader_charges_e": {"F148": -0.65, "C161": 1.07}, "homo_lumo_gap_eV": {"r²SCAN+rVV10": 5.68, "HSE06-D3(BJ)": 6.89}}]}, "structures": {"about": "Positions in Å of the reacting groups and the atoms that hold them, with the vacuum along +z. The minima and saddles are r²SCAN+rVV10's. The slab is periodic in its plane, so two bonded atoms may be printed a cell apart.", "the path's start": "Hf30 4.16 6.53 17.86; F109 5.41 5.96 16.25; F117 3.97 4.52 18.12; F128 5.86 7.58 18.23; F134 3.71 8.34 17.02; F139 2.84 6.07 16.36; F148 2.73 6.91 19.03; C161 4.01 5.80 21.77; Cl162 5.31 5.94 20.43; Cl163 3.37 7.40 22.06; Cl164 4.86 5.19 23.18; Cl165 2.77 4.69 21.24", "saddle 1": "Hf30 4.12 6.54 17.88; F109 5.45 5.94 16.33; F117 3.93 4.50 18.08; F128 5.88 7.60 18.19; F134 3.75 8.38 17.06; F139 2.95 6.08 16.20; F148 2.35 6.81 18.55; C161 2.32 6.63 21.58; Cl162 4.55 6.34 20.36; Cl163 1.99 8.19 21.11; Cl164 3.01 6.39 23.10; Cl165 1.46 5.38 20.91", "saddle 2": "Hf30 4.27 6.51 17.87; F109 5.40 5.95 16.28; F117 3.91 4.49 18.01; F128 5.73 7.98 17.81; F134 3.39 8.30 17.35; F139 2.84 6.08 16.36; F148 2.47 6.50 19.01; C161 1.78 6.24 20.57; Cl162 5.43 6.10 19.88; Cl163 2.13 7.75 21.29; Cl164 2.62 4.90 21.17; Cl165 0.16 5.97 20.16", "the path's end": "Hf30 4.28 6.53 17.84; F109 5.40 5.94 16.28; F117 3.90 4.52 18.04; F128 5.72 8.00 17.72; F134 3.33 8.30 17.50; F139 2.82 6.11 16.37; F148 2.29 6.38 19.03; C161 1.74 6.27 20.40; Cl162 5.31 6.26 19.92; Cl163 2.09 7.80 21.14; Cl164 2.52 4.93 21.17; Cl165 0.05 5.98 20.16"}, "run_times": ["search for a molecule's low forms with the learned potential OrbMol-v2, 2 runs (5 atoms): 11 to 14 s each on 8 vCPUs (AMD EPYC, Intel Xeon).", "search for the step's paths with the learned potential PET-MAD and D3(BJ) (165 atoms): 8,369 s on 16 vCPUs (AMD EPYC).", "r²SCAN+rVV10 relaxation in our DFT code, with the learned potential PET-MAD choosing the steps, 16 runs (160 to 165 atoms): 63 to 622 s each on 16 vCPUs (AMD EPYC, Intel Xeon, Intel Xeon 6975P-C).", "r²SCAN+rVV10 single point in our DFT code, with a search for lower electronic states, 21 runs (160 to 165 atoms): 126 to 867 s each on 16 vCPUs (AMD EPYC, AMD EPYC 9755, Intel Xeon).", "r²SCAN+rVV10 relaxation of a molecule in our DFT code, with the learned potential PET-MAD choosing the steps, 3 runs (5 atoms): 18 to 59 s each on 8 vCPUs (AMD EPYC, Intel Xeon).", "r²SCAN+rVV10 single point of a molecule in our DFT code, with a search for lower electronic states, 5 runs (5 atoms): 24 to 69 s each on 8 vCPUs (AMD EPYC, AMD EPYC 9755, Intel Xeon).", "r²SCAN+rVV10 search for saddles and their ends in our DFT code, with the learned potential PET-MAD choosing the steps (165 atoms): 6,417 s on 16 vCPUs (Intel Xeon).", "rev-vdW-DF2 single point of a molecule in our DFT code, with a search for lower electronic states, 4 runs (5 atoms): 20 to 23 s each on 8 vCPUs (AMD EPYC).", "RPBE single point of a molecule in our DFT code, with a search for lower electronic states, 4 runs (5 atoms): 8 to 11 s each on 8 vCPUs (AMD EPYC).", "HSE06-D3(BJ) single point of a molecule in our DFT code, with a search for lower electronic states, 4 runs (5 atoms): 16 to 28 s each on 8 vCPUs (AMD EPYC).", "ωB97M-V single point of a molecule in our DFT code, with a search for lower electronic states, 4 runs (5 atoms): 34 to 234 s each on 8 vCPUs (AMD EPYC, Intel Xeon).", "rev-vdW-DF2 single point in our DFT code, with a search for lower electronic states, 6 runs (160 to 165 atoms): 73 to 158 s each on 16 vCPUs (AMD EPYC, AMD EPYC 9755).", "RPBE single point in our DFT code, with a search for lower electronic states, 6 runs (160 to 165 atoms): 57 to 140 s each on 16 vCPUs (AMD EPYC, Intel Xeon, Intel Xeon 6975P-C).", "HSE06-D3(BJ) single point in our DFT code, with a search for lower electronic states, 4 runs (160 to 165 atoms): 26 to 35 s each on one H100.", "ωB97M-V single point in our DFT code, with a search for lower electronic states, 3 runs (160 atoms): 65 to 73 s each on one H200.", "rev-vdW-DF2 single points on 5 structures in our DFT code, with a search for lower electronic states (165 atoms): 784 s on 16 vCPUs (AMD EPYC 9755).", "RPBE single points on 5 structures in our DFT code, with a search for lower electronic states (165 atoms): 447 s on 16 vCPUs (AMD EPYC).", "HSE06-D3(BJ) single points on 5 structures in our DFT code, with a search for lower electronic states (165 atoms): 129 s on one H100.", "ωB97M-V single points on 5 structures in our DFT code, with a search for lower electronic states (165 atoms): 371 s on one H100.", "r²SCAN+rVV10 force constants by finite differences in our DFT code, 8 runs (160 to 165 atoms): 487 to 2,345 s each on 16 vCPUs (AMD EPYC, AMD EPYC 9755, Intel Xeon).", "r²SCAN+rVV10 force constants by finite differences in our DFT code, 2 runs (5 atoms): 84 to 92 s each on 8 vCPUs (AMD EPYC).", "ωB97M-V single point in our DFT code, with a search for lower electronic states, 3 runs (165 atoms): 72 to 75 s each on one H100.", "search for bound states with the learned potential PET-MAD and D3(BJ), 2 runs (165 atoms): 352 to 391 s each on 16 vCPUs (Intel Xeon).", "HSE06-D3(BJ) single point in our DFT code, with a search for lower electronic states, 2 runs (160 atoms): 26 to 29 s each on one H200.", "search for low forms with the learned potential PET-MAD and D3(BJ) (160 atoms): 2,476 s on 16 vCPUs (AMD EPYC).", "r²SCAN+rVV10 relaxation of a molecule in our DFT code, with the learned potential OrbMol-v2 choosing the steps, 2 runs (5 atoms): 18 to 26 s each on 16 vCPUs (AMD EPYC)."]}